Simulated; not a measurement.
{"formula": "ScZr2Ge2", "space_group": "P4/mbm", "property": "optical response and colour of a metal", "method": {"name": "r²SCAN", "program": "dft", "known_error": "In our tests on 21 metals, its reflectance near 633 nm missed the measured one by 4 percentage points in the median, but by 19 to 28 in copper, TiN and AuAl₂, and in an earlier test by 38 in VN."}, "notes": ["The spectrum is that of independent particles, without local fields or spin–orbit coupling. The free electrons' damping isn't calculated, but taken as 0.1 eV. The transitions between bands are smeared by 0.1 eV, and their lifetimes, which would smooth peaks and dips, are left out.", "A reflectance is a flat surface's at normal incidence, and the colour is that of its mirror reflection in daylight. They and ε are means over polarisations. The film is free-standing and has that mean ε, and the sunlight is AM1.5G. The sphere is far smaller than the wavelength, and a value for a range is a mean over photon energy.", "These are the figures of the magnetic order that is given, and can change much with that order. The plasma energy and colour can be far off if the moments are false.", "The lowest plasmon is taken as the first energy at which ε₁ rises through zero with an ε₂ under 2, or under 5 if that zero is sharp. The strongest peak of energy loss can lie far higher. Over 8 eV ε₁ often grazes zero, so the plasmon can be many eV wide, and another zero could have counted. Its energy hasn't been tested against measurement."], "caution": "The crystal's structure or ground state is in some doubt; see the notes after the results.", "structure": {"cell": {"a": 7.183, "c": 3.795}, "sites": [["Sc", "2a", 0, 0, 0], ["Zr", "4h", 0.1664, 0.6664, 0.5], ["Ge", "4g", 0.3677, 0.8677, 0]], "relaxed_in": "r²SCAN", "starting_structure": "a calculated one from the Alexandria database"}, "values": {"unscreened_plasma_energy_of_free_electrons_eV": 2.41, "least_unscreened_plasma_energy_over_polarisations_eV": 2.23, "polarisation_of_plasmon_and_onset": "along c", "lowest_plasmon_eV": 16.96, "interband_onset_eV": null, "reflectance_percent": {"450 nm": 46, "550 nm": 49, "633 nm": 47, "650 nm": 47}, "permittivity_at_633_nm": {"ε1": 8.0, "ε2": 17}, "interband_ε2": {"0.5 eV": 43, "0.75 eV": 34, "1 eV": 33, "1.25 eV": 25, "1.5 eV": 17, "2 eV": 17, "3 eV": 13, "5 eV": 11}, "colour_CIELAB": {"L*": 75, "a*": -1, "b*": 2, "C*": 2}, "sunlight_absorbed_by_an_opaque_piece_percent": 49, "daylight_through_a_10_nm_film_percent": 25, "width_of_hyperbolic_range_eV": 0.0, "absorption_of_a_small_sphere_in_water_um2_per_um3": {"400 to 700 nm": 14, "700 to 1350 nm": 5.5}, "mean_interband_ε2_from_800_to_2500_nm": 30}, "ground_state": {"method": "r²SCAN", "program": "dft", "energy_above_hull_meV_per_atom": 40, "magnetic_order": "ferromagnetic"}, "notes_on_the_results": {"notes": ["The free electrons' plasma energy is 2.41 eV (2.2 across c and 2.7 along c). The plasmon is given for light polarised along c, where the crystal conducts best. That polarisation's ε₁ first rises through zero at 0.59 eV, but with an ε₂ of 32 that is too damped to count as a plasmon. The lowest zero that is sharp, or has little loss, is the plasmon at 16.96 eV.", "For light polarised along c, the ε₂ of the transitions between bands is already over 1 at 0.3 eV, the lowest energy that is looked at, so no onset is given. A clear window, in which it stays under 1 just above the plasmon, is looked for only where the plasmon lies under 5 eV.", "The absorption of a small sphere of it in water has no strong, clear peak between 0.5 and 5 eV, but rises to 43 μm² per μm³ by 5 eV. The sphere's plasmon needs ε₁ near −3.5 and a small ε₂.", "From 4.83 eV to 5.83 eV, ε₁ is negative for one polarisation and positive for another, and that is the widest of several such stretches. But to count as hyperbolic it has to be larger in size than ε₂ in both, and no such range is 0.05 eV wide. Within that stretch it comes nearest at 5.42 eV, where ε is 1.5 + 9.7i across c and −1.4 + 9.2i along c.", "The remaining notes are on the crystal's structure and ground state.", "DFT often gives a metal weak moments that the real one lacks, so this one's may not be real."]}, "run_times": {"this_property": ["r²SCAN single point with independent-particle optics (10 atoms, 448 k-points, 112-point k-mesh for the optics, 153 bands, k·p interpolation between the k-points, spin-polarised): 48 s on 16 vCPUs (AMD EPYC)."]}}